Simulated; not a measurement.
{"formula": "Sr2CaMoO6", "space_group": "P2_1/c", "property": "doping limits", "method": {"name": "r²SCAN supercells of the charged native defects, at one k-point, corrected for their size, and set against HSE06's band edges", "program": "VASP 6.6.1, with our DFT code for the band edges and the permittivity, and pydefect 0.10.1 for the correction", "known_error": "Where two crystals' limits differed by 0.75 eV or more, the one with the lower value had reached the higher measured carrier density in 26 of 26 p-type pairs, mostly against three oxides, and 36 of 47 n-type ones, and in wide gaps the limits can be too hopeful by 0.7 eV or more."}, "notes": ["The limits are from vacancies of Sr, Ca, Mo and O; the vacancy of a whole MoO₆ ion; interstitial Sr, Ca, Mo and O; the antisites O on Sr, O on Ca, O on Mo, Sr on O, Ca on O, Mo on O, Mo on Sr, Mo on Ca, Sr on Mo and Ca on Mo. Net charges are in brackets, with any spin. With its electrons paired, each is taken at its usual charges, or, if it has none, at growing charges of both signs, up to one that is too great for it, and beyond 4 only as far as its ions' full charges lead. Unpaired electrons are tried where one of those states has a level for them. A listed state needn't be the defect's stable one anywhere in the gap, and at a high charge may include carriers that the host traps beside it. No molecular ion was calculated as an interstitial. The supercell has 80 atoms, and its images lie 11.5 Å apart. There, at one mean-value k-point, away from Γ, VASP relaxed 138 defect structures with PBEsol, and then, with r²SCAN, each defect's best at each charge that it held. A relaxation stops, often at its first step in the second functional, once it is predicted to gain under 4 meV more in the first or 8 meV in the second, and that gain is counted. One that runs out of steps may have up to 50 meV left. The size correction (after Kumagai and Oba) uses a static permittivity of 21 to 25 by axis.", "A limit is the Fermi level at which the first of these native defects costs nothing, and says nothing of whether a dopant dissolves or is shallow.", "Aligned by the mean electrostatic potential, HSE06's valence-band top lies 0.74 eV below r²SCAN's, and its conduction-band bottom 0.27 eV above r²SCAN's, whose gap is 2.78 eV with the supercell's settings. HSE06 can make a gap this wide too narrow, and both limits too hopeful. In our tests the limits were up to 0.7 eV too hopeful in main-group oxides and nitrides, and the gaps fell shortest in salts, while those of titanates and a tantalate were about right. The chemical potentials are bounded by the crystal's competing phases, calculated in our DFT code with r²SCAN at 0 K, and by O₂ at 1000 K and 1 bar, with free energies from CODATA and the NIST-JANAF tables. Any lower form of its own formula is ignored.", "The remaining notes are on the crystal's structure and ground state.", "The gap in r²SCAN is typically 20 to 30% too narrow, by our tests."], "caution": "Some of these results are doubtful; see the notes after them.", "structure": {"cell": {"a": 5.749, "b": 5.871, "c": 9.979, "beta": 124.98}, "sites": [["Sr", "4e", 0.2583, 0.044, 0.7486], ["Ca", "2a", 0, 0, 0], ["Mo", "2d", 0.5, 0, 0.5], ["O", "4e", 0.191, 0.0268, 0.2733], ["O", "4e", 0.2714, 0.687, 0.04], ["O", "4e", 0.3644, 0.2322, 0.0475]], "relaxed_in": "r²SCAN", "starting_structure": "a measured one from the Crystallography Open Database"}, "values": {"host_band_gap_eV": 3.78, "p_type_limit_above_valence_band_eV": 1.97, "n_type_limit_below_conduction_band_eV": -0.55, "growth_for_these_limits": "the best for each doping", "are_only_lower_bounds": true}, "ground_state": {"method": "r²SCAN", "program": "our DFT code", "energy_above_hull_meV_per_atom": 0, "magnetic_order": "none"}, "notes_on_the_results": {"notes": ["p-type limit: 1.97 eV, counted from the valence-band top into the gap. With the Fermi level there, Mo on Ca (4+) costs nothing. This is in the growth that favours p-type doping most, with chemical potentials, counted from the elements at 0 K, of −4.85 eV for Sr, −5.34 eV for Ca, −7.69 eV for Mo and −1.10 eV for O, in equilibrium with O₂ gas at 1000 K and 1 bar, solid CaO from the Materials Project and solid SrO from the Materials Project.", "In that growth, with the Fermi level at the valence-band top, the formation energies, in the order in which the donors would pin it, are −7.90 eV for Mo on Ca (4+), −2.77 eV for the O vacancy (2+), −4.12 eV for Mo on Sr (4+), −4.78 eV for the MoO₆ vacancy (6+), −2.04 eV for Ca on O (4+), −1.95 eV for Sr on O (4+), −1.46 eV for Mo on Sr (3+, spin 1/2), −1.92 eV for Mo on O (6+), −0.50 eV for interstitial Sr (3+, spin 1/2), −0.20 eV for interstitial Ca (2+), −0.48 eV for Mo on O (5+, spin 1/2), 0.42 eV for interstitial Sr (2+), 0.67 eV for Ca on O (3+, spin 1/2), 1.85 eV for Mo on O (4+), 2.27 eV for O on Ca (2+), 2.83 eV for O on Sr (2+, spin 1), 4.91 eV for O on Mo (3+, spin 1/2), 5.05 eV for Mo on O (3+, spin 1/2), 4.14 eV for Ca on O (2+), 5.57 eV for Sr on O (2+), 5.65 eV for O on Mo (2+, spin 1), 2.98 eV for O on Ca (+, spin 1/2), 3.89 eV for O on Sr (+, spin 1/2), 4.07 eV for interstitial Sr (+, spin 1/2), 8.43 eV for Mo on O (2+) and 7.13 eV for O on Mo (+, spin 1/2). For interstitial Mo (6+), a lower form of O on Mo (2+, spin 1), O on Mo (4+), a lower form of Sr on O (4+), a lower form of Mo on O (6+), Mo on O (8+) and Mo on O (7+) there is only a rough estimate from PBEsol, by which each would pin the Fermi level later. Mo on Ca (4+) has 6 O at 1.90 to 2.02 Å, where Ca had 6 O at 2.30 Å.", "n-type limit: −0.55 eV, counted from the conduction-band bottom into the gap, and so inside the band. Only with the Fermi level there would the Ca vacancy (2−) cost nothing. In a gap this wide, the error in that edge leaves it open whether n-type doping is hindered. This is in the growth that favours n-type doping most, with chemical potentials, counted from the elements at 0 K, of −2.29 eV for Sr, −2.77 eV for Ca, 0.00 eV for Mo and −3.66 eV for O, in equilibrium with elemental Mo, solid CaO from the Materials Project and solid SrO from the Materials Project.", "In that growth, with the Fermi level at the conduction-band bottom, the formation energies, in the order in which the acceptors would pin it, are 1.10 eV for the Ca vacancy (2−), 1.78 eV for the Sr vacancy (2−), 4.88 eV for Ca on Mo (4−), 5.35 eV for O on Sr (4−), 9.11 eV for the Mo vacancy (6−), 6.22 eV for Sr on Mo (4−), 3.15 eV for interstitial O (2−), 6.57 eV for O on Ca (4−), 5.15 eV for O on Ca (3−, spin 1/2), 5.75 eV for O on Sr (3−, spin 1/2), 9.84 eV for the Mo vacancy (5−, spin 1/2), 6.15 eV for Ca on Mo (3−, spin 1/2), 13.81 eV for O on Mo (6−), 7.26 eV for Sr on Mo (3−, spin 1/2), 14.16 eV for O on Mo (5−, spin 1/2), 5.72 eV for O on Ca (2−), 6.26 eV for O on Sr (2−), 14.52 eV for O on Mo (4−), 3.86 eV for interstitial O (−, spin 1/2), 14.89 eV for O on Mo (3−, spin 1/2), 7.85 eV for O on Ca (−, spin 1/2), 16.09 eV for O on Mo (2−, spin 1), 8.49 eV for O on Sr (−, spin 1/2) and 17.58 eV for O on Mo (−, spin 3/2). Where a defect costs more at a greater charge, by these energies it never takes that charge with the Fermi level in the gap. Around the Ca vacancy (2−), its 6 nearest O (at first 2.30 Å away) move about 0.1 Å outwards.", "The MoO₆ vacancy (7+), O on Sr (4+), O on Sr (3+), O on Ca (4+) and O on Ca (3+) are left out, since each doesn't hold that charge here, and takes electrons from the valence band or from distant atoms. The O vacancy (+), interstitial Ca (+), Sr on O (3+), O on Mo (8−), O on Mo (7−), Sr on O (2−), Sr on O (−), Ca on O (2−), Ca on O (−), Mo on O (2−) and Mo on O (−) are left out, since each doesn't hold that charge here, and gives electrons to the conduction band or to distant atoms. Whether a defect holds a charge was tested only in PBEsol or r²SCAN, so a state that is left out might be held with the Fermi level between r²SCAN's band edge and HSE06's. The n-type limit lies beyond r²SCAN's own band edge, so such a state could pin the Fermi level sooner. One of the runs for O on Sr (4−) gave no usable energy, so a cheaper form may have been missed. A hole or an electron in a wide orbital that is made of a band's own states is taken to move with that band's edge from r²SCAN to HSE06. The formation energies above include that change, which is 0.27 eV for interstitial Sr (+, spin 1/2).", "A self-trapped electron in the perfect crystal, which isn't counted here, costs nothing with the Fermi level 0.35 eV below the conduction-band bottom, so by this method it pins the Fermi level there first."]}, "run_times": {"this_property": ["Our DFT code, r²SCAN single point (20 atoms, 36 k-points): 19 s on 4 vCPUs (AMD EPYC).", "Our DFT code, HSE06 single point with band energies (20 atoms, 36 k-points, bands at 6 k-points): 3.0 min on 16 vCPUs (AMD EPYC).", "Our DFT code, r²SCAN single point with band energies (20 atoms, 64 k-points, bands at 4 k-points): 29 s on 4 vCPUs (AMD EPYC).", "Our DFT code, r²SCAN DFPT Γ-point phonons, permittivity and Born charges with their ground state (20 atoms, 60 k-points, further k-points of its own for the field's response): 63 s on 16 vCPUs (AMD EPYC).", "pydefect, finite-size charge corrections, 192 runs: 2 to 4 s each on 4 vCPUs, summing to 7.2 min.", "Its runs, timed or not, include those on the perfect crystal, and any on an element, but not those behind its hull of competing phases."]}}